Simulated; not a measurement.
{"formula": "Rb2Na3ReO6", "space_group": "C2/m", "property": "refractive index and optical absorption", "method": {"name": "r²SCAN by independent particles, moved to HSE06's gap, without excitons, local fields, phonons or spin–orbit coupling", "program": "dft", "known_error": "In our tests on 54 crystals with direct gaps over 1.2 eV, it missed the refractive index measured below the gap by 3% on average, while Abbe numbers were about a quarter too high, and absorption near the edge was often only half the measured."}, "notes": ["If p, d or f levels of Re form a band edge, spin–orbit coupling mixes them, which can brighten a weak or forbidden transition, though not one that parity forbids, and can shrink the spread between polarisations.", "The onsets share the error of HSE06's gap. In our tests on 25 oxides of early transition metals to which it gave 2 to 4 eV, HSE06 missed the measured gap, mostly an edge of absorption, by 0.4 eV on average, and was usually too wide.", "Coordinates of k are in the reciprocal axes of the conventional cell.", "The remaining notes are on the crystal's structure and ground state.", "The gap in r²SCAN is typically 20 to 30% too narrow, by our tests."], "caution": "Some of these results are doubtful; see the notes after them.", "values": {"refractive_index_at_long_wavelengths": 1.96, "electronic_permittivity": 3.85, "refractive_index_at_589_nm": 2.05, "refractive_index_at_589_nm_by_polarisation": {"along b": 2.02, "at 49° from a": 2.04, "at 24° from c": 2.07}, "birefringence_at_long_wavelengths": 0.045, "birefringence_at_589_nm": 0.051, "abbe_number": 15, "onset_of_direct_absorption_at_1_per_μm_eV": 3.84, "onset_above_band_gap_eV": 0.28, "onset_of_direct_absorption_at_10_per_μm_eV": 4.2, "direct_absorption_at_589_nm_per_μm": 0, "efficiency_of_an_ideal_solar_cell_0.5_μm_thick_by_direct_absorption_percent": 0.3}, "structure": {"cell": {"a": 5.78, "b": 10.392, "c": 6.466, "beta": 115.15}, "sites": [["Rb", "4g", 0, 0.3251, 0], ["Na", "2a", 0, 0, 0], ["Na", "4h", 0, 0.1659, 0.5], ["Re", "2d", 0, 0.5, 0.5], ["O", "4i", 0.3033, 0, 0.6673], ["O", "8j", 0.2179, 0.371, 0.6952]], "relaxed_in": "r²SCAN", "starting_structure": "a calculated one from the Open Quantum Materials Database"}, "ground_state": {"method": "r²SCAN", "program": "dft", "energy_above_hull_meV_per_atom": 43, "magnetic_order": "none"}, "notes_on_the_results": {"notes": ["Every transition is moved up by 0.99 eV, which makes the least direct gap 3.57 eV, as in HSE06. That is also its band gap, to within 0.02 eV.", "The transition across r²SCAN's least direct gap, at the zone-boundary point k = (0.5, 0.5, −0.5), is forbidden or nearly so: its Kane energy 2|p|²/m is under 0.01 eV. No transition at that point up to 3.0 eV higher has a mean Kane energy of 1 eV.", "Some polarisation reaches 1 per μm at 3.77 eV, and at 4.04 eV all of them do, a spread of 0.26 eV. The first polarisation lies along b and the last at 48° from a, 90° apart. In between, the strongest absorption falls back to 1.8 per μm, at 3.95 eV.", "Up to 11 eV, the mean ε₂, smoothed by 0.1 eV, has peaks of 10 at 4.7 eV, 2.7 at 6.2 eV and 3.1 at 9.9 eV.", "Spin–orbit coupling, which is left out, narrows the least direct gap by 0.06 eV, and may move the onsets by as much."]}, "run_times": {"this_property": ["HSE06 single point (12 atoms, 4×4×4 k-mesh): 7 s on 16 vCPUs (AMD EPYC).", "r²SCAN single point with independent-particle optics (12 atoms, 5×5×5 k-mesh, 91 bands, k·p interpolation between the k-points): 53 s on 4 vCPUs (Intel Xeon).", "r²SCAN single point with independent-particle optics (12 atoms, 5×5×5 k-mesh, 1 k-point for the optics, 25 empty bands): 24 s on 4 vCPUs (Intel Xeon).", "Together these used 7.0 vCPU-minutes."]}}